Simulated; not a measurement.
{"series": "Knocking Cu, kicked with any ligands of its own, off bare Cu(111), along the normal, after a modification (6 in the cell, or 9.1 per nm²)", "what_changes": "the modifier, and with it the site", "about": "These values are gathered from the members' own records, and the series may have further members that aren't given here. A pair of members is compared in the methods that have both. The methods disagree on it if two put it in opposite orders, each by more than any stated margin, and it's otherwise too close to tell if one is within that margin. Signs are counted likewise. A percentage is null where the mean size is within the margin. Agreement between methods doesn't show that they're right.", "quantities": [{"quantity": "the least kick that takes it off, in eV", "methods_and_checks": ["Molecular dynamics in r²SCAN in VASP, on few k-points, with each threshold found to within 3%. Where surfaces are compared, each has one site, chosen for its few bonds to the host, and beside a foreign atom if any is. It needn't be the easiest site. A group's atoms all get the same velocity, and the threshold for a recoil of just one of them could be quite different. A sample was searched again in other functionals. Three thresholds in r²SCAN were checked against electron-beam damage. A threshold's largest part is the energy to free an atom, which was checked by 24 elements' cohesive energies, without zero-point or spin–orbit terms. In r²SCAN those are a mean of 0.36 eV (6%) off, and the differences between elements 0.51 eV (25%), of which 94% have the right sign. The three thresholds meet the marks that were set beforehand, but those differences miss theirs, of 20%, so a comparison between elemental solids is rough."], "members": [{"member": "added Br: CuBr from atom 55, with 6 bonds to Br and Cu", "note": "The search was stopped unfinished, for want of computing time. A kick of 2.649 eV took the Cu off, as CuBr₂. One of 2.511 eV didn't. Its own record lists doubts."}, {"member": "added Cl: Cu from atom 54, with 12 bonds to Cl and Cu", "note": "It probably has to squeeze past another atom.", "r²SCAN": 7.1}, {"member": "added F: Cu from atom 38, with 11 bonds to Cu and F", "note": "It probably has to squeeze past another atom. Its own record lists doubts.", "r²SCAN": 5.82}, {"member": "added H: Cu from atom 48, with 11 bonds to Cu and H", "note": "It probably has to squeeze past another atom.", "r²SCAN": 5.21}, {"member": "added O: Cu from atom 49, with 8 bonds to Cu and O", "note": "Its own record lists doubts.", "r²SCAN": 7.61}]}, {"quantity": "the frozen removal energy, in eV", "methods_and_checks": ["In VASP, on few k-points. The energy to take the kicked atoms far away with every atom frozen, theirs and the slab's, as single points on the r²SCAN structure. The slab and the free atoms are each neutral, and each the lowest that a few starting spins led to. The other methods start from r²SCAN's electronic states, and only rVV10 has long-range dispersion. Nothing relaxes, so it's more than a desorption energy. It can't be measured."], "members": [{"member": "added Br: CuBr from atom 55, with 6 bonds to Br and Cu", "note": "Its own record lists doubts.", "r²SCAN": 1.87, "r²SCAN+rVV10": 2.21, "PBEsol": 2.09, "RPBE": 0.86}, {"member": "added Cl: Cu from atom 54, with 12 bonds to Cl and Cu", "r²SCAN": 4.58, "r²SCAN+rVV10": 4.88, "PBEsol": 4.86, "RPBE": 3.31}, {"member": "added F: Cu from atom 38, with 11 bonds to Cu and F", "note": "Its own record lists doubts.", "r²SCAN": 4.62, "r²SCAN+rVV10": 4.9, "PBEsol": 4.8, "RPBE": 3.21}, {"member": "added H: Cu from atom 48, with 11 bonds to Cu and H", "r²SCAN": 4.99, "r²SCAN+rVV10": 5.25, "PBEsol": 5.28, "RPBE": 3.78}, {"member": "added O: Cu from atom 49, with 8 bonds to Cu and O", "note": "Its own record lists doubts.", "r²SCAN": 5.61, "r²SCAN+rVV10": 5.83, "PBEsol": 5.63, "RPBE": 4.17}], "agreement": {"margin": 0.1, "all methods": {"on_each_member's_sign": {"agree": 5, "disagree": 0}, "on_each_pair's_order": {"agree": 9, "disagree": 0, "too_close_to_tell": 1}}, "r²SCAN+rVV10 against r²SCAN": {"on_each_member's_sign": {"agree": 5, "disagree": 0}, "on_each_pair's_order": {"agree": 9, "disagree": 0, "too_close_to_tell": 1}, "mean_difference": 0.28, "mean_absolute_difference_as_percent_of_the_mean_size": 6.5, "mean_absolute_difference_in_changes_between_members_as_percent_of_their_mean_size": 3.5}, "PBEsol against r²SCAN": {"on_each_member's_sign": {"agree": 5, "disagree": 0}, "on_each_pair's_order": {"agree": 9, "disagree": 0, "too_close_to_tell": 1}, "mean_difference": 0.198, "mean_absolute_difference_as_percent_of_the_mean_size": 4.6, "mean_absolute_difference_in_changes_between_members_as_percent_of_their_mean_size": 8.1}, "RPBE against r²SCAN": {"on_each_member's_sign": {"agree": 5, "disagree": 0}, "on_each_pair's_order": {"agree": 9, "disagree": 0, "too_close_to_tell": 1}, "mean_difference": -1.27, "mean_absolute_difference_as_percent_of_the_mean_size": 29.3, "mean_absolute_difference_in_changes_between_members_as_percent_of_their_mean_size": 13.4}}}]}